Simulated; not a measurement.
{"formula": "CuRuO4", "space_group": "Pnc2", "property": "orbital make-up of the electronic states", "method": {"name": "r²SCAN+U (U = 3 eV on Cu), with Löwdin's projections of the states", "program": "our DFT code", "known_error": "In our tests on eleven compounds of Cr to Ni, VASP's U, which acts on other orbitals than our DFT code's, gave the d states 1 to 9 points more of the valence edge, in one made the lowest empty state another band's, and moved the d states' centre up by up to 0.4 eV and the anion's p down by up to 0.6 in the five where those were compared, while another choice of orbitals often changes a share by 10 to 60% of itself."}, "notes": ["Our DFT code projects the states on free atoms' orbitals, made orthogonal by Löwdin's method, and our own script averages over energy, so counts and shares are approximate.", "A shell's centre is the mean energy of the middle 80% of its filled states, over all its element's atoms, and its marks are the means around their 10% and 90% points. Its count includes its share of the bonds, so a formally empty shell has one too.", "What a shell has below the lowest energy that is counted, as in the 2s bands of N, O and F, is left out, so its count can be short.", "Energies are from the Fermi level, and states are counted down to −12 eV. A shell may have gaps between its marks, so its centre is a mean and needn't be a level. Weight in a distant band can pull a mark far out, and the centre too.", "The U lowers the filled states of the shell that it acts on and raises the empty ones, so these figures depend on its size.", "Densities of states are of both spins, and are converged to about 5%, except beside narrow peaks and in dips. Those at the Fermi level are averaged over about 0.1 eV, so beside a steep edge they take in its tail.", "The rest of the states lies in shells that aren't named, such as most elements' outer s, or in no orbital, as between the atoms. Most metals' empty p shells aren't projected on, so their neighbours' counts and shares take in part of that weight.", "The remaining notes are on the crystal's structure and ground state.", "r²SCAN+U can choose the wrong magnetic order, or give one to a crystal that really has none."], "caution": "The crystal's structure or ground state is in some doubt; see the notes after the results.", "structure": {"cell": {"a": 4.905, "b": 4.399, "c": 5.629}, "sites": [["Cu", "2a", 0, 0, 0], ["Ru", "2b", 0.5, 0, 0.3195], ["O", "4c", 0.188, 0.2254, 0.2755], ["O", "4c", 0.3348, 0.7446, 0.5492]], "relaxed_in": "r²SCAN+U (U = 3 eV on Cu)", "starting_structure": "a calculated one from the Alexandria database"}, "values": {"filled_shells": {"Cu 3d": {"electrons_per_atom": 9.1, "centre_eV": -4.36, "lower_mark_eV": -6.6, "upper_mark_eV": -1.9}, "Ru 4d": {"electrons_per_atom": 5.5, "centre_eV": -4.82, "lower_mark_eV": -7.6, "upper_mark_eV": -0.9}, "O 2p": {"electrons_per_atom": 4.8, "centre_eV": -4.05, "lower_mark_eV": -7.2, "upper_mark_eV": -1.3}}, "states_at_the_fermi_level_per_eV_per_atom": 0.37, "mean_states_per_eV_per_atom_in_ranges_from_the_fermi_level": {"−1.5 to 0 eV": 0.44, "−0.3 to 0 eV": 0.26, "0 to 0.3 eV": 0.51, "0 to 1.5 eV": 0.55}, "shares_at_the_fermi_level_percent": {"O 2p": 51, "Ru 4d": 33, "Cu 3d": 12, "the rest": 3}, "states_at_the_fermi_level_per_eV_per_atom_of_its_element": {"Cu 3d": 0.27, "Ru 4d": 0.72, "O 2p": 0.28}}, "ground_state": {"method": "r²SCAN+U", "program": "our DFT code", "energy_above_hull_meV_per_atom": 54, "magnetic_order": "antiferromagnetic"}, "notes_on_the_results": {"notes": ["Within 1.5 eV of the Fermi level the density of states, per eV and atom and averaged over about 0.1 eV, is highest (0.79) at +0.85 eV. It stays above half of that from +0.43 to +1.38 eV. Within 1.5 eV of the Fermi level it is lowest (0.054) at the upper end of that range.", "The remaining notes are on the crystal's structure and ground state.", "The electrons with a U may settle in several states, and this is the lowest that a search found in this cell.", "The crystal comes out as a metal with its U, which suits insulators: a U favours moments, and an order of charges or orbitals that would open a gap can be missed.", "The ground state leaves out spin–orbit coupling, which is strong on Ru, and can change or remove the moments, and with them the order and any gap."]}, "run_times": {"this_property": ["Our DFT code, r²SCAN+U single point with density of states (12 atoms, 392 k-points, 2,520-point k-mesh for the density of states, spin-polarised): 3.0 min on 16 vCPUs (AMD EPYC)."]}}